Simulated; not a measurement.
{"formula": "LaMn2Si2", "space_group": "I4/mmm", "property": "optical response and colour of a metal", "method": {"name": "r²SCAN", "program": "dft", "known_error": "In our tests on 21 metals, its reflectance near 633 nm missed the measured one by 4 percentage points in the median, but by 19 to 28 in copper, TiN and AuAl₂, and in an earlier test by 38 in VN."}, "notes": ["The spectrum is that of independent particles, without local fields or spin–orbit coupling. The free electrons' damping isn't calculated, but taken as 0.1 eV. The transitions between bands are smeared by 0.1 eV, and their lifetimes, which would smooth peaks and dips, are left out.", "A reflectance is a flat surface's at normal incidence, and the colour is that of its mirror reflection in daylight. They and ε are means over polarisations. The film is free-standing and has that mean ε, and the sunlight is AM1.5G. The sphere is far smaller than the wavelength, and a value for a range is a mean over photon energy.", "These are the figures of the magnetic order that is given, and can change much with that order. The plasma energy and colour can be far off if the moments are false. r²SCAN misplaces the f levels of La, so the transitions from or to them are unreliable.", "The lowest plasmon is taken as the first energy at which ε₁ rises through zero with an ε₂ under 2, or under 5 if that zero is sharp. The strongest peak of energy loss can lie far higher. Over 8 eV ε₁ often grazes zero, so the plasmon can be many eV wide, and another zero could have counted. Its energy hasn't been tested against measurement.", "The remaining notes are on the crystal's structure and ground state.", "r²SCAN can give a metal moments that are too large, or that the real one lacks, and can choose the wrong order.", "r²SCAN's large moments on Mn made several metals' volumes over 5% too large in our tests."], "caution": "The crystal's structure or ground state is in some doubt; see the notes after the results.", "structure": {"cell": {"a": 4.197, "c": 10.499}, "sites": [["La", "2a", 0, 0, 0], ["Mn", "4d", 0, 0.5, 0.25], ["Si", "4e", 0, 0, 0.3812]], "relaxed_in": "r²SCAN", "starting_structure": "a measured one from the Crystallography Open Database"}, "values": {"unscreened_plasma_energy_of_free_electrons_eV": 2.45, "least_unscreened_plasma_energy_over_polarisations_eV": 2.21, "polarisation_of_plasmon_and_onset": "along c", "lowest_plasmon_eV": 14.83, "interband_onset_eV": null, "reflectance_percent": {"450 nm": 47, "550 nm": 52, "633 nm": 49, "650 nm": 48}, "permittivity_at_633_nm": {"ε1": 14, "ε2": 20}, "interband_ε2": {"0.5 eV": 14, "0.75 eV": 23, "1 eV": 16, "1.25 eV": 19, "1.5 eV": 18, "2 eV": 22, "3 eV": 14, "5 eV": 10}, "colour_CIELAB": {"L*": 76, "a*": -2, "b*": 3, "C*": 4}, "sunlight_absorbed_by_an_opaque_piece_percent": 52, "daylight_through_a_10_nm_film_percent": 20, "width_of_hyperbolic_range_eV": 0.0, "absorption_of_a_small_sphere_in_water_um2_per_um3": {"400 to 700 nm": 13, "700 to 1350 nm": 4.2}, "mean_interband_ε2_from_800_to_2500_nm": 19}, "ground_state": {"method": "r²SCAN", "program": "dft", "energy_above_hull_meV_per_atom": 0, "magnetic_order": "antiferromagnetic"}, "notes_on_the_results": {"notes": ["The free electrons' plasma energy is 2.45 eV (2.2 across c and 2.9 along c). The plasmon is given for light polarised along c, where the crystal conducts best. That polarisation's ε₁ first rises through zero at 0.44 eV, but with an ε₂ of 18 that is too damped to count as a plasmon. The lowest zero that is sharp, or has little loss, is the plasmon at 14.83 eV.", "Up to 8 eV, the mean ε₂ of the transitions between bands has local peaks of 23 at 0.8 eV and 24 at 2.2 eV. For light polarised along c, the ε₂ of the transitions between bands is already over 1 at 0.3 eV, the lowest energy that is looked at, so no onset is given. A clear window, in which it stays under 1 just above the plasmon, is looked for only where the plasmon lies under 5 eV.", "At 633 nm, depending on the polarisation, it reflects 46% across c and 54% along c, a contrast of 8 points.", "The absorption of a small sphere of it in water has no strong, clear peak between 0.5 and 5 eV, but rises to 46 μm² per μm³ by 5 eV. The sphere's plasmon needs ε₁ near −3.5 and a small ε₂.", "From 2.31 eV to 4.71 eV, ε₁ is negative for one polarisation and positive for another, and that is the widest of several such stretches. But to count as hyperbolic it has to be larger in size than ε₂ in both, and no such range is 0.05 eV wide. Within that stretch it comes nearest at 4.09 eV, where ε is 2.8 + 10i across c and −2.5 + 9.0i along c.", "The remaining notes are on the crystal's structure and ground state.", "Learned potentials relaxed some other structures of this formula and put them higher, and DFT didn't calculate them, so one may still be lower."]}, "run_times": {"this_property": ["r²SCAN single point with independent-particle optics (5 atoms, 1,152 k-points, 50 empty bands, spin-polarised): 17 min on 4 vCPUs (AMD EPYC)."]}}